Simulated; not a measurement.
{"formula": "La3MgCo8", "space_group": "R3m", "property": "orbital make-up of the electronic states", "method": {"name": "r²SCAN, with Löwdin's projections of the states", "program": "our DFT code", "known_error": "In our tests on 61 crystals, our DFT code and VASP agreed within 0.05 eV on a centre and 1 point on a share nine times in ten, but another choice of orbitals often changes a share by 10 to 60% of itself, and typically moves a centre by 0.1 eV, or by 0.3 for an early metal's d and 0.7 for a metal's p."}, "notes": ["Our DFT code projects the states on free atoms' orbitals, made orthogonal by Löwdin's method, and our own script averages over energy, so counts and shares are approximate.", "A shell's centre is the mean energy of the middle 80% of its filled states, over all its element's atoms, and its marks are the means around their 10% and 90% points. Its count includes its share of the bonds, so a formally empty shell has one too.", "Energies are from the Fermi level, and states are counted down to −12 eV, or −17 for La 5d. A shell may have gaps between its marks, so its centre is a mean and needn't be a level. Weight in a distant band can pull a mark far out, and the centre too.", "Densities of states are of both spins, and are converged to about 5%, except beside narrow peaks and in dips. Those at the Fermi level are averaged over about 0.1 eV, so beside a steep edge they take in its tail.", "The rest of the states lies in shells that aren't named, such as most elements' outer s, or in no orbital, as between the atoms. Most metals' empty p shells aren't projected on, so their neighbours' counts and shares take in part of that weight.", "The d shell of La is wide enough to take in part of the neighbours' states, so its weight in the filled states and at the Fermi level can be too high.", "The f shell of La is empty in the free atom, so its count is mixed in from other states, and its weight in the filled states and at the Fermi level depends much on the projection.", "The remaining notes are on the crystal's structure and ground state.", "r²SCAN puts the magnetic metals Cr, Fe and Co too low in energy beside many of their compounds, so one that has been made can seem unstable, most of all where that element is among its competing phases.", "r²SCAN can give a metal moments that are too large, or that the real one lacks, and can choose the wrong order."], "values": {"filled_shells": {"La 5d": {"electrons_per_atom": 2.8, "centre_eV": -2.46, "lower_mark_eV": -4.6, "upper_mark_eV": -0.6}, "La 4f": {"electrons_per_atom": 0.3, "centre_eV": -1.58, "lower_mark_eV": -3.4, "upper_mark_eV": -0.3}, "Co 3d": {"electrons_per_atom": 7.8, "centre_eV": -2.24, "lower_mark_eV": -3.8, "upper_mark_eV": -0.8}}, "states_at_the_fermi_level_per_eV_per_atom": 0.62, "mean_states_per_eV_per_atom_in_ranges_from_the_fermi_level": {"−1.5 to 0 eV": 1.19, "−0.3 to 0 eV": 0.71, "0 to 0.3 eV": 0.62, "0 to 1.5 eV": 0.92}, "shares_at_the_fermi_level_percent": {"Co 3d": 67, "La 5d": 14, "La 4f": 3, "the rest": 16}, "states_at_the_fermi_level_per_eV_per_atom_of_its_element": {"La 5d": 0.35, "La 4f": 0.076, "Co 3d": 0.63}}, "structure": {"cell": {"a": 5.026, "c": 26.643}, "sites": [["La", "3a", 0, 0, 0], ["La", "3a", 0, 0, 0.1247], ["La", "3a", 0, 0, 0.5053], ["Mg", "3a", 0, 0, 0.6241], ["Co", "3a", 0, 0, 0.3012], ["Co", "3a", 0, 0, 0.8144], ["Co", "9b", 0.1683, 0.8317, 0.3933], ["Co", "9b", 0.1586, 0.8414, 0.9008]], "relaxed_in": "r²SCAN", "starting_structure": "a guess, made by putting other elements into a known structure and scaling its cell"}, "ground_state": {"method": "r²SCAN", "program": "our DFT code", "energy_above_hull_meV_per_atom": 127, "magnetic_order": "ferrimagnetic"}, "notes_on_the_results": {"notes": ["Within 1.5 eV of the Fermi level the density of states, per eV and atom and averaged over about 0.1 eV, is highest (1.76) at −1.35 eV. Within 1.5 eV of the Fermi level it is lowest (0.50) at +0.65 eV."]}, "run_times": {"this_property": ["Our DFT code, r²SCAN single point with density of states (12 atoms, 8×8×8 k-mesh, 15×15×15 k-mesh for the density of states, spin-polarised): 2.7 min on 16 vCPUs (AMD EPYC)."]}}